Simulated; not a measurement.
{"formula": "Mg2In3Sn", "space_group": "Fmmm", "property": "optical response and colour of a metal", "method": {"name": "r²SCAN", "program": "dft", "known_error": "In our tests on 21 metals, its reflectance near 633 nm missed the measured one by 4 percentage points in the median, but by 19 to 28 in copper, TiN and AuAl₂, and in an earlier test by 38 in VN."}, "notes": ["The spectrum is that of independent particles, without local fields or spin–orbit coupling. The free electrons' damping isn't calculated, but taken as 0.1 eV. The transitions between bands are smeared by 0.1 eV, and their lifetimes, which would smooth peaks and dips, are left out.", "A reflectance is a flat surface's at normal incidence, and the colour is that of its mirror reflection in daylight. They and ε are means over polarisations. The film is free-standing and has that mean ε, and the sunlight is AM1.5G. The sphere is far smaller than the wavelength, and a value for a range is a mean over photon energy. The dip is the lowest clear local minimum from 390 to 750 nm, and its place is only rough.", "The lowest plasmon is taken as the first energy at which ε₁ rises through zero with an ε₂ under 2, or under 5 if that zero is sharp. The strongest peak of energy loss can lie far higher. Over 8 eV ε₁ often grazes zero, so the plasmon can be many eV wide, and another zero could have counted. Its energy hasn't been tested against measurement."], "structure": {"cell": {"a": 6.417, "b": 6.793, "c": 26.817}, "sites": [["Mg", "8f", 0.25, 0.25, 0.25], ["Mg", "8g", 0.2496, 0, 0], ["In", "8i", 0, 0, 0.1707], ["In", "16m", 0, 0.2455, 0.4231], ["Sn", "8i", 0, 0, 0.3249]], "relaxed_in": "r²SCAN", "starting_structure": "a calculated one from the Alexandria database"}, "values": {"unscreened_plasma_energy_of_free_electrons_eV": 6.72, "least_unscreened_plasma_energy_over_polarisations_eV": 5.64, "polarisation_of_plasmon_and_onset": "along a", "lowest_plasmon_eV": 11.9, "interband_onset_eV": null, "reflectance_percent": {"450 nm": 78, "550 nm": 86, "633 nm": 87, "650 nm": 87}, "permittivity_at_633_nm": {"ε1": -34, "ε2": 16}, "dip_in_reflectance": {"wavelength_nm": 420, "reflectance_percent": 73}, "interband_ε2": {"0.5 eV": 157, "0.75 eV": 99, "1 eV": 71, "1.25 eV": 51, "1.5 eV": 35, "2 eV": 15, "3 eV": 9.8, "5 eV": 1.9}, "plasmonic_quality_−ε1/ε2_at_633_nm": 2.1, "colour_CIELAB": {"L*": 94, "a*": -1, "b*": 5, "C*": 6}, "sunlight_absorbed_by_an_opaque_piece_percent": 15, "daylight_through_a_10_nm_film_percent": 19, "width_of_hyperbolic_range_eV": 0.0, "absorption_of_a_small_sphere_in_water_um2_per_um3": {"400 to 700 nm": 8.7, "700 to 1350 nm": 1.4}, "mean_interband_ε2_from_800_to_2500_nm": 75}, "ground_state": {"method": "r²SCAN", "program": "dft", "energy_above_hull_meV_per_atom": 54, "magnetic_order": "none"}, "notes_on_the_results": {"notes": ["The free electrons' plasma energy is 6.72 eV (7.6 along a, 6.8 along b and 5.6 along c). The plasmon is given for light polarised along a, where the crystal conducts best. With the transitions between bands, the lowest plasmon lies at 11.90 eV, where that polarisation's ε₁ rises through zero and ε₂, with the free electrons' part, is 0.16.", "For light polarised along a, the ε₂ of the transitions between bands is already over 1 at 0.3 eV, the lowest energy that is looked at, so no onset is given. A clear window, in which it stays under 1 just above the plasmon, is looked for only where the plasmon lies under 5 eV.", "At 633 nm, depending on the polarisation, it reflects 88% along a, 89% along b and 83% along c, a contrast of 7 points by the unrounded values.", "The absorption of a small sphere of it in water has no strong, clear peak between 0.5 and 5 eV, but rises to 97 μm² per μm³ by 5 eV. The sphere's plasmon needs ε₁ near −3.5 and a small ε₂."]}, "run_times": {"this_property": ["r²SCAN single point with independent-particle optics (12 atoms, 243 k-points, 158 bands, k·p interpolation between the k-points): 3.2 min on 4 vCPUs (AMD EPYC)."]}}